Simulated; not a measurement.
{"formula": "Sc4PtCu2Ag", "space_group": "R-3m", "property": "electric field gradients and quadrupole couplings", "method": {"name": "r²SCAN", "program": "dft", "known_error": "These runs use's own PAW data, which differ from the ground state's."}, "notes": ["The gradients are for atoms at rest. Vzz is the tensor's principal value of largest size. A coupling is the size of eQVzz/h, for the isotope's tabulated quadrupole moment Q (Stone, IAEA, INDC(NDS)-0833, 2021). A site's number counts its element's sites in the structure's order.", "Spin–orbit coupling is left out, which can move the gradients at and beside Pt. In our tests it moved some heavy elements' by next to nothing, and Bi's in Bi₂Se₃ by over half.", "We haven't compared a gradient at Pt with measurement, so the known error doesn't cover it."], "caution": "Some of these results are doubtful; see the notes after them.", "values": {"sites": {"Sc1": {"Vzz_1e21_V_per_m2": -1.1, "asymmetry": 0.0, "isotope": "45Sc", "quadrupole_coupling_size_MHz": 5.84, "highest_NQR_line_MHz": 1.25}, "Sc2": {"Vzz_1e21_V_per_m2": 1.01, "asymmetry": 0.0, "isotope": "45Sc", "quadrupole_coupling_size_MHz": 5.38, "highest_NQR_line_MHz": 1.15}, "Pt": {"Vzz_1e21_V_per_m2": 4.14, "asymmetry": 0.0, "Vzz_axis": "along c (towards a neighbouring Sc)"}, "Cu": {"Vzz_1e21_V_per_m2": -0.1, "asymmetry": 0.0, "isotope": "63Cu", "quadrupole_coupling_size_MHz": 0.552, "highest_NQR_line_MHz": 0.276}, "Ag": {"Vzz_1e21_V_per_m2": -2.32, "asymmetry": 0.0}}}, "structure": {"cell": {"a": 4.657, "c": 22.875}, "sites": [["Sc", "6c", 0, 0, 0.1214], ["Sc", "6c", 0, 0, 0.3718], ["Pt", "3a", 0, 0, 0], ["Cu", "6c", 0, 0, 0.2463], ["Ag", "3b", 0, 0, 0.5]], "relaxed_in": "r²SCAN", "starting_structure": "a calculated one from the Alexandria database"}, "ground_state": {"method": "r²SCAN", "program": "dft", "energy_above_hull_meV_per_atom": 17, "magnetic_order": "none"}, "notes_on_the_results": {"notes": ["By Löwdin's projections in the DFT code, Pt's d orbitals hold 9.00 electrons, and dxy + dx²−y² − (dxz + dyz)/2 − dz² is +0.01, with z along the axis of Vzz. These counts move charge from anions to cations, so they compare only between sites with like neighbours, and to about 0.03 electron. A positive imbalance makes Vzz more positive, but uneven p orbitals, which aren't counted, often outweigh it.", "The gradient at Pt is what is left of large parts that cancel.", "At Sc1, Sc2, Cu and Ag, a coarser mesh of k-points may change the gradient by up to a quarter, or by 0.04 × 10²¹ V/m² where it is small."]}, "run_times": {"this_property": ["r²SCAN single point with electric field gradients (8 atoms, 2,916 k-points): 3.2 min on 4 vCPUs (Intel Xeon).", "r²SCAN single point with electric field gradients on a coarser k-mesh as a check (8 atoms, 1,372 k-points): 45 s on 4 vCPUs (Intel Xeon).", "r²SCAN single point (8 atoms, 784 k-points): 37 s on 4 vCPUs (AMD EPYC).", "Together these used 18 vCPU-minutes."]}}